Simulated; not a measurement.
{"formula": "MgZr2Zn", "space_group": "P4mm", "property": "relaxed structure and formation energy", "method": {"name": "r²SCAN", "program": "dft", "known_error": "On alloys and other crystals with few anions or none in our tests, it missed measured formation enthalpies by 0.05 eV per atom and volumes by 1.5% on average. Its competing phases and elements may have used any of our builds. Put on one zero, their energies agreed within 0.13 meV per atom in nine of ten, but about one magnetic run in fifty ended in another state."}, "notes": ["A learned potential took the relaxation's first steps, and DFT finished it. No distortion of lower symmetry was looked for, except any that an order of spins or orbitals brings, so the crystal may be unstable against one.", "The hull is built from a list of measured and predicted phases of these elements, in the same method. Most of those were relaxed by a learned potential and then loosely by DFT, which in a few left the potential's cell as it was.", "In our tests the cohesive energies of 22 transition metals missed by 0.4 eV per atom on average, and a compound carries its elements' errors in proportion.", "The states at the Fermi level are averaged over about 0.1 eV.", "A label such as Zr1 counts that element's sites, in the structure's order.", "The formation energy is relative to hcp Mg, ω-Zr (lower in r²SCAN than its usual form) and hcp Zn.", "Our list of phases has no other structure of this formula, so none was compared."], "caution": "Some of these results are doubtful; see the notes after them.", "values": {"formation_energy_eV_per_atom": -0.117, "energy_above_hull_meV_per_atom": 56, "cohesive_energy_eV_per_atom": 3.76, "band_gap_eV": 0.0, "states_at_fermi_level_per_eV_per_atom": 0.7, "unenhanced_sommerfeld_coefficient_mJ_per_K2_per_mol_of_atoms": 1.66, "density_g_per_cm3": 5.51, "volume_Å3_per_atom": 20.52, "magnetic_order": "ferromagnetic", "kind_of_order_is_decided_in_this_method": false, "net_moment_μB_per_formula_unit": 0.24, "dimensions_of_bonding": 3, "is_polar": true, "nearest_neighbours_Å": {"Mg–Zn": 2.81, "Zr–Zn": 2.93, "Zr–Zr": 3.14}, "neighbours": {"Mg": "4 Zn at 2.81 Å, 4 Mg at 3.14 Å and 4 Zr at 3.27 Å", "Zr1": "4 Zn at 2.93 Å and 8 Zr (4 at 3.14 and 4 at 3.18 Å)", "Zr2": "8 Zr (4 at 3.14 and 4 at 3.18 Å) and 4 Mg at 3.27 Å [cuboctahedron]", "Zn": "4 Mg at 2.81 Å, 4 Zr at 2.93 Å and 4 Zn at 3.14 Å [cuboctahedron]"}, "lowest_mixture_of_other_formulas": [{"formula": "MgZr", "space_group": "P4/nmm", "share_of_atoms": 0.5, "formation_energy_eV_per_atom": -0.023, "structure_is_from": "OQMD"}, {"formula": "ZrZn", "space_group": "Pm-3m", "share_of_atoms": 0.5, "formation_energy_eV_per_atom": -0.322, "structure_is_from": "the Materials Project"}], "energy_above_that_mixture_meV_per_atom": 56}, "structure": {"cell": {"a": 3.139, "c": 8.33}, "sites": [["Mg", "1a", 0, 0, 0], ["Zr", "1a", 0, 0, 0.4377], ["Zr", "1b", 0.5, 0.5, 0.7115], ["Zn", "1b", 0.5, 0.5, 0.2073]], "relaxed_in": "r²SCAN", "before_relaxation": {"source": "a calculated one from the Open Quantum Materials Database", "space_group": "P4mm", "cell": {"a": 3.123, "c": 8.442}, "sites": [["Mg", "1a", 0, 0, 0], ["Zr", "1a", 0, 0, 0.4447], ["Zr", "1b", 0.5, 0.5, 0.7166], ["Zn", "1b", 0.5, 0.5, 0.2124]]}}, "notes_on_the_results": {"notes": ["The magnetic order is undecided, since the lowest states are too close to rank with confidence. DFT often gives a metal weak moments that the real one lacks, so this one's may not be real."]}, "run_times": {"relaxation_and_ground_state": ["The learned potential PET-MAD, first guess at the structure, which DFT may not use (4 atoms): 12 s on 4 vCPUs (AMD EPYC).", "r²SCAN single point, 11 runs: from 4 s (4 atoms, 100 k-points, spin-polarised) to 21 s (8 atoms, 256 k-points, spin-polarised, light settings) on 4 vCPUs (AMD EPYC), summing to 2.1 min.", "r²SCAN relaxation, 2 runs (4 atoms, 432 k-points, spin-polarised, 6 steps): 20 to 26 s each on 4 vCPUs (AMD EPYC).", "r²SCAN relaxation, 2 runs (4 atoms, 2,560 k-points, 5 steps): 14 s and 29 s (spin-polarised) on 16 vCPUs (AMD EPYC).", "r²SCAN single point with band energies (4 atoms, 2,560 k-points, bands at 247 k-points, spin-polarised): 13 s on 16 vCPUs (AMD EPYC).", "Together these used 27 vCPU-minutes."]}}